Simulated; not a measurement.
{"film": "amorphous In–Ga oxide (In:Ga = 1:2)", "defect": "an oxygen vacancy", "method": "Plane-wave PAW DFT in VASP 6.6.1, with the potentials In_d, Ga_d_GW, Zn, O and H, at 450 eV, in a periodic amorphous cell of about 72 metal atoms, made self-consistent at the one k-point (¼, ¼, ¼). Each run begins with a rough one in PBEsol, which in a charged cell gives a BRMIX warning, as it starts from neutral atoms. Every run is a single point at a structure that r²SCAN relaxed in our DFT code, in a cell that a learned potential had quenched. A defect's structure is a minimum from a search about one site. It needn't be the lowest there, nor its charge the stable one. The cell has one defect for about 100 O, and a uniform background cancels any charge. Its O are matched to the perfect film's by the least movement, which also names any vacant site, and a distance from the defect is from the nearest of that site and its H. The O K edge is the absorption of X-rays by one O's 1s electron, in the dipole approximation, as the mean of three polarisations. The cell is made self-consistent, without spin, with a whole 1s electron or half of one taken from that O and from the cell, in the meta-GGA r²SCAN or LAK. With that density held, the empty levels are found at four special k-points. A line's energy is its level, plus the cost in total energy of the whole hole in the same functional, plus one constant for each method, which puts crystalline ZnO's highest peak at 537.6 eV, the median of seven published spectra, which span 1.1 eV. Lines are Gaussians, 1 eV wide at half height, and there are no vibrations or excitations of a second electron. Everything is for 528 to 548 eV. The edge is where the cross-section first reaches 0.25 Mb, the mean energy is weighted by it, and a peak is a maximum that stands out by 3% of the highest. An initial-state shift is the depth of r²SCAN's 1s level with no hole, less the mean in the perfect cell. For that, the levels of the half of the atoms that lie furthest from the defect are aligned with the perfect cell's. The O is the hydroxyl's, or at a vacancy the one within 4 Å whose level the vacancy changes most, up or down. It's compared with the O at the same site of the perfect film. A film's spectrum would be the mean over all its O. The initial-state shifts aren't corrected for the charged defect's periodic images or background. In, Ga and Zn count as bonded to O within 2.65, 2.35 and 2.5 Å, and to H within 2.45, 2.2 and 2.25, and H to O within 1.3.", "film's_making": "The film is modelled by 8 cubic, periodic and stoichiometric cells of 180 atoms, with no surface and no hydrogen of their own. A learned potential cooled each from a melt, at 10 K/ps from 1,900 to 700 K, at no pressure. r²SCAN relaxed the cells to zero pressure, though a cube keeps a shear stress of about 1 GPa, and aged them: it put a vacancy (neutral, and +2) or a proton at each O, or a hydride beside each metal atom, relaxed, undid that and relaxed again, and kept any form that was over 0.04 eV lower with no O–O or metal–metal bond. A wider search can still find lower ones. A sputtered or ALD film isn't made so, and its structure may differ.", "known_errors": "At three sites in r²SCAN with a whole hole, a 3×3×3 mesh in place of the four k-points changed the cross-section by 1% on average, and moved the edge and peaks by at most 0.1 eV, though a faint peak can come or go. No larger cell was tried, and no second code has repeated a spectrum.", "lab_check": "Six measured peaks of crystalline β-Ga₂O₃, In₂O₃ and Mg(OH)₂ were compared with our nearest ones. On the scale that we had fixed beforehand, from the highest peaks of ZnO and MgO, r²SCAN's with a whole hole were 1.0 eV off on average, or 30% of the peaks' spacing, which misses our bar of 15%. That matched different peaks of MgO, so after seeing the spectra we set the scale here on ZnO alone. On it the miss is 0.5 eV (15%) with a whole hole in either functional, which is no fresh test. Half a hole does as well on the oxides, but gives no separate first peak in the hydroxide. The heights weren't checked, and we found no measured spectrum of a film like these or of a defect.", "series": "O K edges: oxygen vacancies in amorphous In–Ga oxide (In:Ga = 1:2)", "cell": {"name": "cell 1, site 152", "atoms_with_no_defect": "In24 Ga48 O108", "side_Å": 13.02, "film's_density_g/cm³": 5.82}, "charge": "+2", "metals_about_the_vacant_site_in_the_perfect_film": "InGa2", "atoms_within_4_Å_of_the_defect_or_described_below,_by_their_numbers_in_this_cell,_xyz_in_Å": "the vacant site: 0.00 0.00 0.00; Ga 27: -1.16 0.57 -1.23; O 94: 0.14 1.82 -0.72; Ga 52: 0.17 0.42 2.14; O 107: -0.35 -0.91 -1.99; O 124: 1.73 1.14 1.49; O 137: -1.42 1.25 1.78; In 2: 2.22 1.43 -0.59; O 132: 0.20 -1.43 2.55; O 90: -2.93 0.59 -0.39; O 159: -2.24 -1.52 1.48; O 77: -0.37 -3.19 0.09; Ga 38: 0.57 -3.07 -1.53; Ga 61: -3.09 0.13 1.64; O 136: 2.25 0.75 -2.59; O 110: -1.83 1.78 -2.49; Ga 42: -2.20 -2.84 0.19; O 149: 2.34 -2.66 -1.33; Ga 35: -1.72 3.08 1.41; O 91: -2.91 -2.11 -1.31; In 13: 1.01 -0.44 -3.73", "about_this_form": ["The film doesn't go back once this defect is undone, so its changes include a lasting rearrangement."], "O": "atom 91", "is": "the most changed O within 4 Å", "neighbours_(and_how_many_O_each_metal_has)": "Ga at 1.81 Å (4 O), In at 2.10 Å (6 O), In at 2.11 Å (6 O)", "from_the_defect_Å": 3.83, "in_the_perfect_film": "Ga at 1.86 Å (4 O), Ga at 2.12 Å (5 O), In at 2.18 Å (6 O), In at 2.20 Å (6 O)", "moved_from_there_Å": 0.47, "initial-state_shift_in_r²SCAN_eV": -0.54, "of_which_the_change_from_the_perfect_film_eV": -0.94, "absorption_in_the_perfect_film": {"cross-section_in_Mb_at_every_0.5_eV_from_528_eV": {"r²SCAN, whole hole": "0.00 0.00 0.00 0.00 0.00 0.00 0.00 0.02 0.11 0.29 0.55 0.85 1.21 1.44 1.13 0.86 0.86 0.73 0.58 0.51 0.52 0.60 0.70 0.66 0.54 0.44 0.38 0.38 0.42 0.47 0.46 0.44 0.48 0.51 0.48 0.40 0.34 0.34 0.34 0.36 0.37", "r²SCAN, half a hole": "0.00 0.00 0.00 0.00 0.00 0.00 0.02 0.07 0.17 0.30 0.45 0.62 0.97 1.35 1.40 1.17 1.02 0.91 0.75 0.64 0.68 0.82 0.89 0.80 0.67 0.56 0.47 0.46 0.50 0.52 0.49 0.52 0.59 0.62 0.54 0.45 0.44 0.42 0.42 0.42 0.41", "LAK, whole hole": "0.00 0.00 0.00 0.00 0.00 0.00 0.00 0.03 0.12 0.30 0.55 0.83 1.21 1.41 1.10 0.90 0.85 0.66 0.51 0.47 0.50 0.57 0.65 0.63 0.52 0.43 0.37 0.37 0.42 0.46 0.45 0.43 0.46 0.50 0.47 0.38 0.33 0.34 0.34 0.36 0.37"}, "peaks_in_eV_(and_Mb)": {"r²SCAN, whole hole": "534.4 (1.44), 539.1 (0.70), 544.5 (0.51)", "r²SCAN, half a hole": "534.8 (1.43), 538.9 (0.89), 544.4 (0.62)", "LAK, whole hole": "534.4 (1.41), 539.1 (0.66), 544.5 (0.50)"}, "edge_eV": {"r²SCAN, whole hole": 532.41, "r²SCAN, half a hole": 532.32, "LAK, whole hole": 532.37}, "mean_energy_eV": {"r²SCAN, whole hole": 538.74, "r²SCAN, half a hole": 538.99, "LAK, whole hole": 538.72}}, "absorption_with_the_defect": {"cross-section_in_Mb_at_every_0.5_eV_from_528_eV": {"r²SCAN, whole hole": "0.00 0.00 0.00 0.00 0.00 0.01 0.03 0.10 0.23 0.44 0.70 0.94 1.18 1.02 0.71 0.62 0.60 0.58 0.55 0.66 0.85 0.89 0.80 0.74 0.64 0.54 0.49 0.48 0.45 0.44 0.44 0.43 0.38 0.32 0.29 0.28 0.27 0.26 0.27 0.27 0.30", "r²SCAN, half a hole": "0.00 0.00 0.00 0.00 0.01 0.03 0.08 0.14 0.25 0.40 0.54 0.68 0.98 1.16 0.95 0.72 0.70 0.66 0.65 0.77 0.92 1.00 1.03 1.01 0.88 0.74 0.65 0.59 0.56 0.57 0.58 0.54 0.45 0.39 0.37 0.34 0.32 0.31 0.30 0.32 0.34", "LAK, whole hole": "0.00 0.00 0.00 0.00 0.00 0.01 0.04 0.11 0.24 0.44 0.68 0.94 1.13 0.96 0.71 0.65 0.61 0.56 0.53 0.65 0.81 0.83 0.76 0.71 0.62 0.52 0.47 0.47 0.46 0.45 0.44 0.41 0.36 0.31 0.28 0.27 0.27 0.27 0.27 0.27 0.29"}, "peaks_in_eV_(and_Mb)": {"r²SCAN, whole hole": "534.1 (1.18), 538.3 (0.90)", "r²SCAN, half a hole": "534.4 (1.16), 539.1 (1.04)", "LAK, whole hole": "534.0 (1.14), 538.3 (0.85)"}, "edge_eV": {"r²SCAN, whole hole": 532.07, "r²SCAN, half a hole": 532.01, "LAK, whole hole": 532.03}, "mean_energy_eV": {"r²SCAN, whole hole": 538.47, "r²SCAN, half a hole": 538.82, "LAK, whole hole": 538.47}}, "change_from_the_perfect_film_eV": {"edge": {"r²SCAN, whole hole": -0.35, "r²SCAN, half a hole": -0.31, "LAK, whole hole": -0.34}, "mean energy": {"r²SCAN, whole hole": -0.26, "r²SCAN, half a hole": -0.17, "LAK, whole hole": -0.25}}, "run_times": ["r²SCAN ground state, with core levels and field gradients, in VASP, 2 runs (179 to 180 atoms): 533 to 676 s each on 16 vCPUs (AMD EPYC, Intel Xeon).", "r²SCAN single point with a core hole, and its absorption at that density, in VASP, 2 runs (179 to 180 atoms): 2,782 to 3,377 s each on 16 vCPUs (AMD EPYC, Intel Xeon).", "r²SCAN single point with half a core hole, and its absorption at that density, in VASP, 2 runs (179 to 180 atoms): 3,198 to 4,140 s each on 16 vCPUs (AMD EPYC).", "LAK single point with a core hole, and its absorption at that density, in VASP, 2 runs (179 to 180 atoms): 1,804 to 2,899 s each on 16 vCPUs (AMD EPYC, Intel Xeon).", "LAK ground state, with core levels and field gradients, in VASP, 2 runs (179 to 180 atoms): 874 to 991 s each on 16 vCPUs (AMD EPYC, Intel Xeon)."]}